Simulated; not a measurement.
{"formula": "Pt5TlSi", "space_group": "P4/mmm", "property": "Bader charges", "method": {"name": "r²SCAN, with Bader's analysis of the density", "program": "our DFT code", "known_error": "In our tests on over 100 crystals, our DFT code's and VASP's mean charges of an element differed by 0.01 e in the median, and by about 0.3 e at most, in perchlorates, where our DFT code's match a calculation with all the electrons."}, "notes": ["Sites are numbered by element in the order of the structure's list, and are given only where an element's atoms differ by 0.05 e or more.", "A Bader charge is not an oxidation state: in a salt it's usually smaller, and in an alloy it also counts how the atoms share the space.", "Our own script averages the atoms' charges, and gives any maximum of the density on a bond between two like atoms of a non-metal or metalloid to those atoms.", "Electrons between the atoms, as in an electride, count as an atom's unless the density has a maximum there.", "The values leave out spin–orbit coupling."], "values": {"mean_charges_e": {"Pt": -0.48, "Tl": 0.71, "Si": 1.7}, "charges_of_unlike_sites_e": {"Pt1": -0.34, "Pt2": -0.52}, "mean_basin_volumes_Å3": {"Pt": 18.2, "Tl": 15.8, "Si": 7.1}}, "structure": {"cell": {"a": 3.969, "c": 7.221}, "sites": [["Pt", "1a", 0, 0, 0], ["Pt", "4i", 0, 0.5, 0.3019], ["Tl", "1c", 0.5, 0.5, 0], ["Si", "1b", 0, 0, 0.5]], "relaxed_in": "r²SCAN", "starting_structure": "a calculated one from the Materials Project"}, "ground_state": {"method": "r²SCAN", "program": "our DFT code", "energy_above_hull_meV_per_atom": 20, "magnetic_order": "none"}, "run_times": {"this_property": ["Our DFT code, r²SCAN single point with Bader charges (7 atoms, 810 k-points): 37 s on 4 vCPUs (AMD EPYC)."]}}